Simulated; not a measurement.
{"formula": "La6AsP3Se2", "space_group": "C2/m", "property": "orbital make-up of the electronic states", "method": {"name": "r²SCAN+rVV10, with Löwdin's projections of the states", "program": "our DFT code", "known_error": "In our tests on 61 crystals, our DFT code and VASP agreed within 0.05 eV on a centre and 1 point on a share nine times in ten, but another choice of orbitals often changes a share by 10 to 60% of itself, and typically moves a centre by 0.1 eV, or by 0.3 for an early metal's d and 0.7 for a metal's p."}, "notes": ["Our DFT code projects the states on free atoms' orbitals, made orthogonal by Löwdin's method, and our own script averages over energy, so counts and shares are approximate.", "A shell's centre is the mean energy of the middle 80% of its filled states, over all its element's atoms, and its marks are the means around their 10% and 90% points. Its count includes its share of the bonds, so a formally empty shell has one too.", "Energies are from the Fermi level, and states are counted down to −12 eV, or −17 for La 5d, As 4s, As 4p, P 3p and Se 4p. A shell may have gaps between its marks, so its centre is a mean and needn't be a level. Weight in a distant band can pull a mark far out, and the centre too.", "Densities of states are of both spins, and are converged to about 5%, except beside narrow peaks and in dips. Those at the Fermi level are averaged over about 0.1 eV, so beside a steep edge they take in its tail.", "The rest of the states lies in shells that aren't named, such as most elements' outer s, or in no orbital, as between the atoms. Most metals' empty p shells aren't projected on, so their neighbours' counts and shares take in part of that weight.", "The d shell of La is wide enough to take in part of the neighbours' states, so its weight in the filled states and at the Fermi level can be too high.", "The f shell of La is empty in the free atom, so its count is mixed in from other states, and its weight in the filled states and at the Fermi level depends much on the projection.", "These states are calculated without spin–orbit coupling, which would split Se 4p."], "values": {"filled_shells": {"La 5d": {"electrons_per_atom": 2.0, "centre_eV": null, "lower_mark_eV": null, "upper_mark_eV": -0.8}, "La 4f": {"electrons_per_atom": 0.2, "centre_eV": -2.28, "lower_mark_eV": -5.1, "upper_mark_eV": -0.5}, "As 4s": {"electrons_per_atom": 1.5, "centre_eV": -10.28, "lower_mark_eV": -10.5, "upper_mark_eV": -9.7}, "As 4p": {"electrons_per_atom": 3.8, "centre_eV": -2.27, "lower_mark_eV": -3.2, "upper_mark_eV": -1.6}, "P 3p": {"electrons_per_atom": 3.8, "centre_eV": -2.5, "lower_mark_eV": -3.3, "upper_mark_eV": -1.9}, "Se 4p": {"electrons_per_atom": 4.5, "centre_eV": -4.02, "lower_mark_eV": -4.6, "upper_mark_eV": -2.8}}, "states_at_the_fermi_level_per_eV_per_atom": 0.32, "mean_states_per_eV_per_atom_in_ranges_from_the_fermi_level": {"−1.5 to 0 eV": 0.13, "−0.3 to 0 eV": 0.28, "0 to 0.3 eV": 0.36, "0 to 1.5 eV": 0.63}, "shares_at_the_fermi_level_percent": {"La 5d": 76, "La 4f": 11, "P 3p": 5, "Se 4p": 3, "As 4p": 2, "the rest": 4}, "states_at_the_fermi_level_per_eV_per_atom_of_its_element": {"La 5d": 0.49, "La 4f": 0.069, "As 4s": 0.001, "As 4p": 0.081, "P 3p": 0.061, "Se 4p": 0.053}}, "structure": {"cell": {"a": 18.754, "b": 4.286, "c": 8.622, "beta": 103.65}, "sites": [["La", "4i", 0.1626, 0, 0.5922], ["La", "4i", 0.1676, 0, 0.0742], ["La", "4i", 0.4974, 0, 0.2517], ["As", "2a", 0, 0, 0], ["P", "2c", 0, 0, 0.5], ["P", "4i", 0.3325, 0, 0.1674], ["Se", "4i", 0.3322, 0, 0.6644]], "relaxed_in": "r²SCAN+rVV10", "starting_structure": "a calculated one from the Alexandria database"}, "ground_state": {"method": "r²SCAN+rVV10", "program": "our DFT code", "energy_above_hull_meV_per_atom": 0, "magnetic_order": "none"}, "notes_on_the_results": {"notes": ["Part of La 5d lies far down, among the s bands, which pull its lower mark down to −8.5 eV, and can pull its centre too, which comes out at −3.09 eV, so neither is given as a value.", "Within 1.5 eV of the Fermi level the density of states, per eV and atom and averaged over about 0.1 eV, is highest (1.16) at the upper end of that range. Within 1.5 eV of the Fermi level it is lowest (0.015) at −1.10 eV."]}, "run_times": {"this_property": ["Our DFT code, r²SCAN+rVV10 single point with density of states (12 atoms, 405 k-points, 2,048-point k-mesh for the density of states): 2.2 min on 16 vCPUs (AMD EPYC)."]}}